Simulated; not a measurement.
{"formula": "NaNpTiO6", "space_group": "P-31c", "property": "band gap", "method": {"name": "HSE06, without phonons or spin–orbit coupling, but for the values that name the coupling", "program": "dft", "known_error": "In our three tests on gaps that end in an empty f level, HSE06 without spin–orbit coupling lay 0 to 1.1 eV above the measured optical gap."}, "notes": ["The change that spin–orbit coupling makes to the gap is from HSE06 made self-consistent with it."], "structure": {"cell": {"a": 5.359, "c": 9.863}, "sites": [["Na", "2b", 0, 0, 0], ["Np", "2c", "1/3", "2/3", 0.25], ["Ti", "2d", "2/3", "1/3", 0.25], ["O", "12i", 0.0062, 0.3768, 0.6443]], "relaxed_in": "r²SCAN", "starting_structure": "a calculated one from the Alexandria database"}, "values": {"band_gap_eV": 3.05, "gap_type": "direct", "valence_top_at": "Γ", "conduction_bottom_at": "Γ", "least_direct_gap_eV": 3.05, "band_gap_with_spin_orbit_eV": 2.74, "least_direct_gap_with_spin_orbit_eV": 2.74}, "ground_state": {"method": "r²SCAN", "program": "dft", "energy_above_hull_meV_per_atom": 99, "band_gap_eV": 1.43, "band_gap_with_spin_orbit_eV": 1.15, "magnetic_order": "none"}, "run_times": {"this_property": ["HSE06 single point with band energies, 2 runs (18 atoms): 25 s (18 k-points, bands at 1 k-point) and 2.8 min (75 k-points, bands at 5 k-points) on 16 vCPUs (Intel Xeon).", "HSE06+SOC single point with band energies (18 atoms, 18 k-points, bands at 1 k-point): 2.3 min on 16 vCPUs (AMD EPYC).", "Together these used 88 vCPU-minutes."]}}